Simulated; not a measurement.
{"formula": "Ba4SrIn2", "space_group": "R-3m", "property": "orbital make-up of the electronic states", "method": {"name": "r²SCAN, with Löwdin's projections of the states", "program": "our DFT code", "known_error": "In our tests on 61 crystals, our DFT code and VASP agreed within 0.05 eV on a centre and 1 point on a share nine times in ten, but another choice of orbitals often changes a share by 10 to 60% of itself, and typically moves a centre by 0.1 eV, or by 0.3 for an early metal's d and 0.7 for a metal's p."}, "notes": ["Our DFT code projects the states on free atoms' orbitals, made orthogonal by Löwdin's method, and our own script averages over energy, so counts and shares are approximate.", "A shell's centre is the mean energy of the middle 80% of its filled states, over all its element's atoms, and its marks are the means around their 10% and 90% points. Its count includes its share of the bonds, so a formally empty shell has one too.", "Energies are from the Fermi level, and states are counted down to −17 eV. A shell may have gaps between its marks, so its centre is a mean and needn't be a level. Weight in a distant band can pull a mark far out, and the centre too.", "Densities of states are of both spins, and are converged to about 5%, except beside narrow peaks and in dips. Those at the Fermi level are averaged over about 0.1 eV, so beside a steep edge they take in its tail.", "The rest of the states lies in shells that aren't named, such as most elements' outer s, or in no orbital, as between the atoms. Most metals' empty p shells aren't projected on, so their neighbours' counts and shares take in part of that weight.", "The empty d shells of Ba and Sr are projected on for the shares, and not for the counts.", "The d shells of Ba and Sr are wide enough to take in part of the neighbours' states, so their weight at the Fermi level can be too high.", "These states are calculated without spin–orbit coupling, which would split Ba 5p and In 5p."], "caution": "The crystal's structure or ground state is in some doubt; see the notes after the results.", "structure": {"cell": {"a": 6.079, "c": 29.639}, "sites": [["Ba", "6c", 0, 0, 0.1351], ["Ba", "6c", 0, 0, 0.3937], ["Sr", "3a", 0, 0, 0], ["In", "6c", 0, 0, 0.2627]], "relaxed_in": "r²SCAN", "starting_structure": "a calculated one from the Alexandria database"}, "values": {"filled_shells": {"Ba 5p": {"electrons_per_atom": 6.0, "centre_eV": -14.28, "lower_mark_eV": -14.8, "upper_mark_eV": -13.9}, "In 5s": {"electrons_per_atom": 1.7, "centre_eV": -4.67, "lower_mark_eV": -5.0, "upper_mark_eV": -3.9}, "In 5p": {"electrons_per_atom": 3.6, "centre_eV": -0.62, "lower_mark_eV": -2.1, "upper_mark_eV": -0.1}}, "states_at_the_fermi_level_per_eV_per_atom": 0.94, "mean_states_per_eV_per_atom_in_ranges_from_the_fermi_level": {"−1.5 to 0 eV": 1.02, "−0.3 to 0 eV": 1.57, "0 to 0.3 eV": 0.51, "0 to 1.5 eV": 0.9}, "shares_at_the_fermi_level_percent": {"In 5p": 47, "Ba 5d": 37, "Sr 4d": 7, "the rest": 8}, "states_at_the_fermi_level_per_eV_per_atom_of_its_element": {"Ba 5d": 0.61, "Sr 4d": 0.49, "In 5s": 0.014, "In 5p": 1.53}}, "ground_state": {"method": "r²SCAN", "program": "our DFT code", "energy_above_hull_meV_per_atom": 44, "magnetic_order": "ferromagnetic", "kind_of_order_is_decided_in_this_method": false}, "notes_on_the_results": {"notes": ["Within 1.5 eV of the Fermi level the density of states, per eV and atom and averaged over about 0.1 eV, is highest (1.92) at −0.30 eV. It stays above half of that from −0.58 to −0.03 eV. Within 1.5 eV of the Fermi level it is lowest (0.31) at −0.95 eV.", "The remaining notes are on the crystal's structure and ground state.", "The magnetic order is undecided, since a rougher run with opposed spins, which are slight within the atomic spheres, ended near or below parallel spins and wasn't followed up. DFT often gives a metal weak moments that the real one lacks, so this one's may not be real."]}, "run_times": {"this_property": ["Our DFT code, r²SCAN single point with density of states, 2 runs (7 atoms, 7×7×7 k-mesh, 13×13×13 k-mesh for the density of states, spin-polarised): 71 to 75 s each on 16 vCPUs (AMD EPYC).", "Of these, the runs added for the analysis of the shells (methods run: r²SCAN) used 19 vCPU-minutes.", "Of these, the runs added for the analysis of the Fermi level (methods run: r²SCAN) used 20 vCPU-minutes.", "A calculation may also rest on runs that weren't added for it."]}}